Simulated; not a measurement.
{"formula": "MgBi2", "space_group": "Cmcm", "property": "electric field gradients and quadrupole couplings", "method": {"name": "r²SCAN+rVV10", "program": "dft", "known_error": "In our tests on 74 crystals, 83 quadrupole couplings of various elements lay typically 10% from the measured ones, and within 25% four times in five, though small ones can be far off."}, "notes": ["The gradients are for atoms at rest. Vzz is the tensor's principal value of largest size. A coupling is the size of eQVzz/h, for the isotope's tabulated quadrupole moment Q (Stone, IAEA, INDC(NDS)-0833, 2021, and for Bi arXiv:2503.19488). A site's number counts its element's sites in the structure's order. The gradients are calculated with harder PAW data than usual, which can change the gradients at elements other than Bi by about a tenth.", "Spin–orbit coupling is left out, which can move the gradients at and beside Bi. In our tests it moved some heavy elements' by next to nothing, and Bi's in Bi₂Se₃ by over half."], "caution": "Some of these results are doubtful; see the notes after them.", "values": {"sites": {"Mg": {"Vzz_1e21_V_per_m2": -0.91, "asymmetry": 0.89, "isotope": "25Mg", "quadrupole_coupling_size_MHz": 4.39, "highest_NQR_line_MHz": 1.18}, "Bi1": {"Vzz_1e21_V_per_m2": -22.4, "asymmetry": 0.8, "Vzz_axis": "along b", "isotope": "209Bi", "quadrupole_coupling_size_MHz": 229, "highest_NQR_line_MHz": 36.1}, "Bi2": {"Vzz_1e21_V_per_m2": 25.5, "asymmetry": 0.98, "isotope": "209Bi", "quadrupole_coupling_size_MHz": 260, "highest_NQR_line_MHz": 39.8}}}, "structure": {"cell": {"a": 3.447, "b": 17.556, "c": 5.54}, "sites": [["Mg", "4c", 0, 0.0612, 0.25], ["Bi", "4c", 0, 0.4143, 0.25], ["Bi", "4c", 0, 0.7078, 0.25]], "relaxed_in": "r²SCAN+rVV10", "starting_structure": "a calculated one from the Alexandria database"}, "ground_state": {"method": "r²SCAN+rVV10", "program": "dft", "energy_above_hull_meV_per_atom": 137, "magnetic_order": "none"}, "notes_on_the_results": {"notes": ["By Löwdin's projections, Bi1's p orbital along the axis of Vzz holds 1.33 electrons, and the two across it 1.24 each on average; Bi2's p orbital along the axis of Vzz holds 0.99 electrons, and the two across it 1.17 each on average. These counts move charge from anions to cations, so they compare only between sites with like neighbours, and to about 0.03 electron. In our tests an imbalance of under 0.2 electron followed the gradient poorly.", "At Mg, a coarser mesh of k-points may change the gradient by up to a quarter, or by 0.04 × 10²¹ V/m² where it is small.", "Where the asymmetry is near 1, Vzz's sign and axis say little.", "The remaining notes are on the crystal's structure and ground state.", "Another structure of this formula, one from the Materials Project in space group C2/m, lies 26 meV per atom below the crystal."]}, "run_times": {"this_property": ["r²SCAN+rVV10 single point with electric field gradients, 2 runs (6 atoms, 800 eV cutoff): 23 s (1,120 k-points) and 40 s (2,496 k-points) on 16 vCPUs (AMD EPYC).", "r²SCAN+rVV10 single point (6 atoms, 560 k-points): 18 s on 4 vCPUs (AMD EPYC).", "Together these used 18 vCPU-minutes."]}}